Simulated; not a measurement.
{"formula": "SrF2", "space_group": "Fm-3m", "property": "the elastic constants, and the bulk, shear and Young's moduli, in a hybrid", "method": {"name": "small strains in a hybrid, starting from the crystal as relaxed in r²SCAN0", "program": "dft", "run_in": "r²SCAN0", "as_run": ["The DFT code strained the relaxed crystal in r²SCAN0. Its stresses are corrected for a coarse k-mesh by runs of r²SCAN."], "in_general": "The crystal is strained slightly along each independent direction, in the hybrid that relaxed it and its own magnetic order. Each cell's atoms are relaxed on a coarse k-mesh, and r²SCAN's change of stress on a fine one corrects for that, except in a magnetic or correlated insulator, or where a strain nearly closes r²SCAN's gap. The moduli are Hill's means at 0 K. The DFT code relaxes the crystal and each strained cell's atoms, and gives the stresses. Our own scripts combine them and fit the constants."}, "notes": ["The DFT code strained the relaxed crystal in r²SCAN0. Its stresses are corrected for a coarse k-mesh by runs of r²SCAN."], "structure": {"cell": {"a": 5.767}, "sites": [["Sr", "4a", 0, 0, 0], ["F", "8c", 0.25, 0.25, 0.25]], "relaxed_in": "r²SCAN0", "starting_structure": "a measured one from the Crystallography Open Database"}, "values": {"bulk_modulus_in_GPa": 77, "shear_modulus_in_GPa": 37, "Young's_modulus_in_GPa": 97}, "notes_on_the_results": {"notes": ["Elastic constants in GPa (atoms relaxed under strains of about 1%): C₁₁ = 132, C₁₂ = 49.4, C₄₄ = 35.1.", "A polycrystal, by Hill's mean: bulk modulus 76.9 GPa, shear modulus 37.4 GPa, Young's modulus 96.6 GPa, Poisson's ratio 0.29.", "Held at the hybrid's lattice and not its own, and with its atoms relaxed, r²SCAN gives a bulk modulus of 78.6 GPa and a shear modulus of 36.1 GPa."]}, "run_times": {"this_calculation": ["r²SCAN relaxation in a fixed cell for the elastic constants, 3 runs (3 atoms, 7×7×7 k-mesh): from 1 s (1 step) to 4 s (3 steps) on 4 vCPUs (AMD EPYC), summing to 8 s.", "r²SCAN0 relaxation in a fixed cell for the elastic constants, 2 runs (3 atoms, 4×4×4 k-mesh, 2 steps): 9 to 13 s each on 16 vCPUs (AMD EPYC).", "r²SCAN single point for the elastic constants, 4 runs (3 atoms): from 1 s (4×4×4 k-mesh) to 1 s (7×7×7 k-mesh) on 4 vCPUs (AMD EPYC), summing to 4 s.", "Together these used 6.7 vCPU-minutes."]}}